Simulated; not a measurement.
{"title": "On AlN(0001), with three F for every four top Al atoms, Sn(acac)₂ hands one acac to one Al atom, and leaves with one of the surface's halogen atoms", "sort": "barrier of a ligand exchange", "process": "A model of a step in thermal atomic layer etching. Materials and reagents are varied systematically, so this pair needn't be a known or workable etch.", "equation": "F* + Sn(acac)₂ → acac* + SnF(acac)", "notation": "A star marks what is bound to the surface. Each gas is the one written molecule, though some would condense or form dimers, as those of Al and Ga do strongly. acac is acetylacetonate.", "surface": "AlN(0001), with three F for every four top Al atoms. The reacting atom is one of the top Al atoms, chosen for its bonds to F. It starts with 3 N and 3 F as neighbours, of which no F is terminal. Only paths that hand the ligand to that atom were searched.", "series": [{"series": "On fluorides and fluorinated surfaces, Sn(acac)₂ hands one acac to a metal atom, and leaves with one of the surface's halogen atoms", "what_changes": "the surface", "here": "AlN(0001), with three F for every four top Al atoms"}, {"series": "On AlN(0001), with three F for every four top Al atoms, a reagent hands one acac to one Al atom, and leaves with one of the surface's halogen atoms", "what_changes": "the reagent", "here": "Sn(acac)₂"}], "method": {"slab": "The slab was cut from the bulk crystal, with 4 bilayers, and H on three in four of the back's N atoms, which fills its bands. The lowest 2 bilayers and those H are held. A search with a learned potential then led to a lower form of its top, which DFT confirmed and relaxed. For this record DFT relaxed all but the 76 held atoms of the slab's 152 (Al₆₄N₆₄H₁₂F₁₂), in a periodic cell of 12.42 by 12.42 Å at 120° (1.33 nm²) that is 27.5 Å high.", "dft": "Plane-wave PAW DFT, with a cutoff of 570 eV (around which the plane waves fade out), a 2×2 mesh of k-points shifted from Γ by 0.5 and 0.5 of a step, Gaussian smearing of 0.02 eV and a dipole correction. Each gas is one molecule in a box, at the same cutoff. Structures were converged on r²SCAN+rVV10's own forces, to 0.03 eV/Å unless a doubt says otherwise, by our optimiser, in which a learned potential only chooses the next point. Each energy is then a single point with a search for lower electronic states, magnetic ones included. The values in HSE06-D3(BJ), rev-vdW-DF2 and RPBE are such single points on r²SCAN+rVV10's structures, and not those methods' own minima or saddles. RPBE has no dispersion term, so can put a state that dispersion binds, as it does a large adsorbed molecule, far too high.", "search": "Paths were searched with the potential PET-MAD (PET-MAD-S 1.6, learned from r²SCAN without spin), with D3(BJ) added. From 64 choices of reacting atoms it relaxed 277 poses with the bonds half made, tried to climb from 49 of them to saddles, and drove the bonds from 20 other starts, and found 10 paths, repeats included. The choices were of these sorts: Sn goes to a bridging F of the same Al atom; Sn goes to a bridging F that isn't bonded to that Al atom; Sn goes to a terminal F that isn't bonded to that Al atom. 2 of the lowest paths were then tried in the DFT run that was kept. The record gives one that runs downhill from the gas if there is one, and otherwise the lowest, preferring those without side reactions. Each saddle has a negative curvature in DFT, and was followed down on both sides. A lower path, or another reaction altogether, may exist. Any barrier between the gas and the path's start wasn't searched for in DFT. Where a path's products lie above its saddle, it was ranked mostly by their energy in the potential. The potential also searched for deeper bound states, from about 30 starts in which the ligand had already passed. In r²SCAN+rVV10, none had a rise to the products over 0.1 eV above the path's largest.", "zero_point_terms": "They are harmonic, from the vibrations of 19 atoms at and around the reacting bonds, with all the others held. None is given for a value whose free molecule isn't wholly among those atoms.", "warnings": "The optimiser's points go through the program's interface for dynamics, which can warn of a trajectory's energy whenever the search jumps to an unrelated structure. A real change of electronic state at a given structure shows against its single point, and is then listed as a doubt."}, "known_errors": ["This sort missed our check against the temperatures at which chlorosilanes begin to exchange Cl for F on fluoride powders, which tests only an order. Over 14 cases, the path's highest point over the free reagent in r²SCAN+rVV10 put 16 of 22 like pairs (73%) in the measured order, where the mark was 75% and chance gives 50%. No other reagent or sort of surface was tested. Si(CH₃)₄, which doesn't react, lay above SiCl₄ on 5 of the 5 fluorides that have both values, where the mark was 5 of 6. No single step's measured barrier was found.", "A search with twice the effort and another seed led DFT to a highest saddle or a product over 0.1 eV lower in 8 of 28 repeated cases (by up to 1.19 eV), and to another sort of outcome in 3. On bare oxides alone, it found a lower one in 4 of 7. A finer k-mesh changed 14 cases' energies by 0.003 eV on average (0.4% of their mean size), and by at most 0.01.", "Molecules and crystals passed our check of the changes between like cases, against measured or tabulated enthalpies, which include the vibrations that these energies lack. r²SCAN+rVV10's mean errors, with their shares of the enthalpies' mean size, were 0.17 eV (5%) for 19 sublimations of halides, 0.10 eV (9%) for 13 gaseous dimers and adducts, 0.31 eV (33%) for 9 gas reactions that each exchange two to four F for Cl (half of it from InF₃ alone) and 0.33 eV (35%) for 4 reactions that form gaseous acetylacetonates. In the first two groups its values mostly lie above the enthalpies. On r²SCAN+rVV10's structures the four shares were 4, 8, 50 and 52% in HSE06-D3(BJ); 11, 10, 39 and 46% in rev-vdW-DF2; 43, 42, 41 and 53% in RPBE; 4, 5, 35 and 24% in ωB97M-V.", "Energies are electronic ones, extrapolated to no smearing, with no zero-point, thermal or entropy terms and no spin–orbit coupling. They hold for this slab and coverage, and the slab's size wasn't varied for this case."], "doubts": ["Some of these results are doubtful; see the notes after them."], "reacting_bonds": {"site_and_mechanism": "Sn goes to a terminal F that isn't bonded to that Al atom", "bonds_to_form": ["O154–Al123", "Sn153–F150"], "bonds_to_break": ["Sn153–O154", "Sn153–O160"], "bonds_free_to_break_or_stay": ["F150–Al126"]}, "outcome": "Two saddles were found on the path. The step's largest rise is from intermediate 1 to the products apart.", "values": [{"quantity": "barrier, for a later part of the step"}, {"quantity": "saddle's energy from the gas, for a later part of the step"}, {"quantity": "reverse barrier, for a part of the step"}, {"quantity": "largest rise", "definition": "Each method's own largest rise from one state to a later one, between the reactants and the products, among the states that it calculated. In r²SCAN+rVV10 it's from intermediate 1 to the products apart.", "eV": {"r²SCAN+rVV10": 3.83, "HSE06-D3(BJ)": 3.87, "rev-vdW-DF2": 3.34, "RPBE": 2.01}, "agreement": "The slab's 3 methods with dispersion span 0.53 eV, or 14% of r²SCAN+rVV10's value."}, {"quantity": "reaction energy", "definition": "The energy of the products apart less that of the reactants apart. It's negative where the step releases energy. The surface after was relaxed from this path's end, and may not be in its lowest form.", "eV": {"r²SCAN+rVV10": -2.01, "HSE06-D3(BJ)": -2.2, "rev-vdW-DF2": -1.68, "RPBE": -1.22}, "agreement": "The slab's 3 methods with dispersion agree on the sign, and span 0.52 eV, or 26% of r²SCAN+rVV10's value. RPBE, without dispersion, has the same sign as r²SCAN+rVV10."}, {"quantity": "reaction energy before anything leaves", "definition": "The energy of the path's end less that of the reactants apart.", "eV": {"r²SCAN+rVV10": -5.56, "HSE06-D3(BJ)": -5.77, "rev-vdW-DF2": -4.76, "RPBE": -2.87}, "agreement": "The slab's 3 methods with dispersion agree on the sign, and span 1.01 eV, or 18% of r²SCAN+rVV10's value. RPBE, without dispersion, has the same sign as r²SCAN+rVV10."}, {"quantity": "desorption energy of what leaves", "definition": "The energy of the products apart less that of the path's end. It includes the surface's relaxation afterwards, and no barrier to it was searched for.", "eV": {"r²SCAN+rVV10": 3.55, "HSE06-D3(BJ)": 3.57, "rev-vdW-DF2": 3.08, "RPBE": 1.66}, "agreement": "The slab's 3 methods with dispersion agree on the sign, and span 0.49 eV, or 14% of r²SCAN+rVV10's value. RPBE, without dispersion, has the same sign as r²SCAN+rVV10."}, {"quantity": "reaction energy once the surface has settled", "definition": "The same equation's energy, with the surface after in the lowest form that a separate search found for the ligand on that atom. It was relaxed by DFT, at a cutoff of 570 eV throughout, and no path to it was calculated. This record's doubts don't cover that form. In that form, 7 of the surface's own F have gone to new sites, and that state's energy includes this, on which the methods can differ much.", "eV": {"r²SCAN+rVV10": -2.43, "rev-vdW-DF2": -2.14, "RPBE": -1.64, "HSE06-D3(BJ)": -2.62, "ωB97M-V": -2.35}, "agreement": "The slab's 4 methods with dispersion agree on the sign, and span 0.48 eV, or 20% of r²SCAN+rVV10's value. RPBE, without dispersion, has the same sign as r²SCAN+rVV10."}], "notes": ["Where two minima follow each other on the path, the saddle between them wasn't located. They can differ in conformation or in bonding.", "The potential also found a route to the products apart with no saddle, whose top it puts at -2.4 eV, so the gas may be able to leave without crossing this one.", "The first search's path had its top at -3.08 eV from the reactants apart in r²SCAN+rVV10, and a saddle at which none of the step's bonds was clearly changing. So the search was repeated from another seed. That gave a path whose saddles and end reach -3.06 eV, and whose reaction energy is -2.02 eV. It may have had no saddle, or a higher start. It was less sound or not clearly better, so this record gives the first. The first's reaction energy is -2.00 eV.", "No rate is given, since the barrier or the vibrations that were calculated don't support one."], "states": {"about": "All of these are r²SCAN+rVV10's, unless a key names another method. An atom's number is its place in the cell, and a bonded neighbour is any atom within about 1.3 times the sum of the covalent radii, which at a saddle can be a mere contact. Energies count from the surface before the step, with any arriving gas far away. An imaginary wavenumber is from DFT's curvature along a direction that the optimiser's model gave, so its size is a lower limit. Stiff vibrations are the harmonic ones above 1300 cm⁻¹, of the atoms around the reacting bonds alone. A slab's gap and edges are those of the whole thin slab at its k-points, surface states and underside included, so they aren't the material's own. Those points omit Γ, so they can overstate even the slab's gap, and serve only to compare states. Where a molecule has no bound empty level, its LUMO is a state of its box. The dipole is the whole cell's, and is positive where its positive end is on top.", "in_order": [{"state": "the surface before the step", "is": "a minimum", "lengths_Å": {"F150–Al126": 1.66}, "bonded_neighbours_Å": {"Al123": "N107 1.96, N109 1.96, N102 1.96, F149 2.02, F147 2.03, F141 2.03", "Al126": "F150 1.66, N110 1.90, N97 1.90, N106 1.90", "F150": "Al126 1.66"}, "bader_charges_e": {"Al123": 2.57, "Al126": 2.53, "F150": -0.89}, "gap_eV": {"r²SCAN+rVV10": 3.6, "HSE06-D3(BJ)": 4.09}, "band_edges_from_the_vacuum_eV": {"r²SCAN+rVV10": {"highest_filled": -8.65, "lowest_empty": -5.05}, "HSE06-D3(BJ)": {"highest_filled": -9.32, "lowest_empty": -5.23}}, "dipole_e_Å": -3.21}, {"state": "the arriving gas", "is": "a molecule of SnC₁₀H₁₄O₄", "lengths_Å": {"Sn153–O154": 2.26, "Sn153–O160": 2.15}, "stiff_vibrations_per_cm": [1402, 1562], "bonded_neighbours_Å": {"Sn153": "O160 2.15, O174 2.15, O154 2.26, O168 2.26", "O154": "C155 1.26, Sn153 2.26", "O160": "C158 1.28, Sn153 2.15"}, "bader_charges_e": {"Sn153": 1.45, "O154": -1.24, "O160": -1.25}, "homo_lumo_gap_eV": {"r²SCAN+rVV10": 3.75, "HSE06-D3(BJ)": 4.62}}, {"state": "the path's start", "is": "a minimum", "energy_eV": -4.28, "lengths_Å": {"O154–Al123": 1.77, "Sn153–F150": 2.98, "Sn153–O154": 3.28, "Sn153–O160": 2.08, "F150–Al126": 1.67}, "stiff_vibrations_per_cm": [1395, 1544], "bonded_neighbours_Å": {"Al123": "O154 1.77, N109 1.88, N102 1.89, N107 1.90", "Al126": "F150 1.67, N106 1.89, N110 1.89, N97 1.91", "F150": "Al126 1.67", "Sn153": "O168 2.04, O174 2.06, O160 2.08, Al113 2.76", "O154": "C155 1.30, Al123 1.77", "O160": "C158 1.27, Sn153 2.08"}, "bader_charges_e": {"Al123": 2.53, "Al126": 2.53, "F150": -0.88, "Sn153": 1.45, "O154": -1.41, "O160": -1.23, "sum over the atoms from the gas": 0.19}, "gap_eV": {"r²SCAN+rVV10": 2.07, "HSE06-D3(BJ)": 2.38}, "dipole_e_Å": -2.39, "other_bonds_since_the_reactants": "Al113–Sn153 and Al118–C156 formed, and Al113–F143, Al118–F142, Al123–F141, Al123–F147, Al123–F149 and Al127–F151 parted"}, {"state": "saddle 1", "is": "a saddle", "energy_eV": -3.08, "lengths_Å": {"O154–Al123": 1.72, "Sn153–F150": 2.52, "Sn153–O154": 4.31, "Sn153–O160": 4.45, "F150–Al126": 1.68}, "angles_deg": {"Sn153–O154–Al123": 96, "O154–Sn153–F150": 104, "O160–Sn153–F150": 92, "Al126–F150–Sn153": 122}, "imaginary_wavenumber_per_cm": 31, "stiff_vibrations_per_cm": [1422, 1696], "bonded_neighbours_Å": {"Al123": "O154 1.72, N102 1.90, N109 1.91, N107 1.91", "Al126": "F150 1.68, N110 1.88, N106 1.89, N97 1.90", "F150": "Al126 1.68, Sn153 2.52", "Sn153": "O168 2.04, O174 2.06, F146 2.21, F150 2.52, Al113 2.90", "O154": "C155 1.32, Al123 1.72", "O160": "C158 1.22"}, "bader_charges_e": {"Al123": 2.53, "Al126": 2.53, "F150": -0.88, "Sn153": 1.48, "O154": -1.43, "O160": -1.17}, "gap_eV": {"r²SCAN+rVV10": 0.89, "HSE06-D3(BJ)": 1.65}, "dipole_e_Å": -2.73, "other_bonds_since_the_reactants": "Al113–Sn153, Al118–C156 and F146–Sn153 formed, and Al113–F143, Al118–F142, Al123–F141, Al123–F147, Al123–F149 and Al127–F151 parted"}, {"state": "intermediate 1", "is": "a minimum", "energy_eV": -5.83, "lengths_Å": {"O154–Al123": 1.74, "Sn153–F150": 2.58, "Sn153–O154": 4.36, "Sn153–O160": 6.16, "F150–Al126": 1.68}, "stiff_vibrations_per_cm": [1424, 1590], "bonded_neighbours_Å": {"Al123": "O154 1.74, N107 1.88, N102 1.90, N109 1.91", "Al126": "F150 1.68, N110 1.88, N106 1.89, N97 1.90", "F150": "Al126 1.68, Sn153 2.58", "Sn153": "O168 2.06, O174 2.07, F146 2.17, F150 2.58, Al113 2.98", "O154": "C155 1.29, Al123 1.74", "O160": "C158 1.28, Al127 1.73"}, "bader_charges_e": {"Al123": 2.53, "Al126": 2.53, "F150": -0.88, "Sn153": 1.48, "O154": -1.43, "O160": -1.42}, "gap_eV": {"r²SCAN+rVV10": 2.55, "HSE06-D3(BJ)": 2.86}, "dipole_e_Å": -2.32, "other_bonds_since_the_reactants": "Al113–Sn153, Al127–O160 and F146–Sn153 formed, and Al113–F143, Al118–F142, Al123–F141, Al123–F147, Al123–F149 and Al127–F151 parted"}, {"state": "intermediate 2", "is": "a minimum", "energy_eV": -5.83, "lengths_Å": {"O154–Al123": 1.74, "Sn153–F150": 2.62, "Sn153–O154": 4.27, "Sn153–O160": 6.11, "F150–Al126": 1.69}, "other_bonds_since_the_reactants": "Al113–Sn153, Al127–O160 and F146–Sn153 formed, and Al113–F143, Al118–F142, Al123–F141, Al123–F147, Al123–F149 and Al127–F151 parted"}, {"state": "saddle 2", "is": "a saddle", "energy_eV": -5.49, "lengths_Å": {"O154–Al123": 1.74, "Sn153–F150": 2.55, "Sn153–O154": 4.3, "Sn153–O160": 6.09, "F150–Al126": 1.69}, "angles_deg": {"Sn153–O154–Al123": 97, "O154–Sn153–F150": 99, "O160–Sn153–F150": 77, "Al126–F150–Sn153": 121}, "imaginary_wavenumber_per_cm": 133, "stiff_vibrations_per_cm": [1427, 1595], "bonded_neighbours_Å": {"Al123": "O154 1.74, N107 1.88, N102 1.90, N109 1.90", "Al126": "F150 1.69, N110 1.88, N106 1.89, N97 1.90", "F150": "Al126 1.69, Sn153 2.55", "Sn153": "O168 2.06, O174 2.08, F146 2.21, F150 2.55, Al113 2.90", "O154": "C155 1.29, Al123 1.74", "O160": "C158 1.27, Al127 1.73"}, "bader_charges_e": {"Al123": 2.53, "Al126": 2.53, "F150": -0.88, "Sn153": 1.48, "O154": -1.43, "O160": -1.42}, "gap_eV": {"r²SCAN+rVV10": 2.77, "HSE06-D3(BJ)": 3.09}, "dipole_e_Å": -2.18, "other_bonds_since_the_reactants": "Al113–Sn153, Al127–O160 and F146–Sn153 formed, and Al113–F143, Al118–F142, Al123–F141, Al123–F147, Al123–F149 and Al127–F151 parted"}, {"state": "intermediate 3", "is": "a minimum", "energy_eV": -5.56, "lengths_Å": {"O154–Al123": 1.74, "Sn153–F150": 2.54, "Sn153–O154": 4.29, "Sn153–O160": 6.06, "F150–Al126": 1.7}, "other_bonds_since_the_reactants": "Al113–Sn153, Al127–O160 and F146–Sn153 formed, and Al113–F143, Al123–F141, Al123–F147, Al123–F149 and Al127–F151 parted"}, {"state": "the path's end", "is": "a minimum", "energy_eV": -5.56, "lengths_Å": {"O154–Al123": 1.74, "Sn153–F150": 2.54, "Sn153–O154": 4.29, "Sn153–O160": 6.06, "F150–Al126": 1.7}, "stiff_vibrations_per_cm": [1428, 1594], "bonded_neighbours_Å": {"Al123": "O154 1.74, N107 1.88, N102 1.89, N109 1.90", "Al126": "F150 1.70, N110 1.87, N106 1.89, N97 1.90", "F150": "Al126 1.70, Sn153 2.54", "Sn153": "O168 2.06, O174 2.08, F146 2.22, F150 2.54, Al113 2.89", "O154": "C155 1.29, Al123 1.74", "O160": "C158 1.27, Al127 1.73"}, "bader_charges_e": {"Al123": 2.53, "Al126": 2.53, "F150": -0.88, "Sn153": 1.48, "O154": -1.43, "O160": -1.42}, "gap_eV": {"r²SCAN+rVV10": 2.83, "HSE06-D3(BJ)": 3.15}, "dipole_e_Å": -2.1, "other_bonds_since_the_reactants": "Al113–Sn153, Al127–O160 and F146–Sn153 formed, and Al113–F143, Al123–F141, Al123–F147, Al123–F149 and Al127–F151 parted"}, {"state": "the surface after the step", "is": "a minimum", "lengths_Å": {"O154–Al123": 1.72}, "stiff_vibrations_per_cm": [1401, 1572], "bonded_neighbours_Å": {"Al123": "O154 1.72, N107 1.89, N102 1.89, N109 1.92", "Al126": "N110 1.81, N106 1.81, N97 1.84", "O154": "C155 1.29, Al123 1.72", "O160": "C158 1.28, Al127 1.72"}, "bader_charges_e": {"Al123": 2.53, "Al126": 2.47, "O154": -1.44, "O160": -1.43}, "gap_eV": {"r²SCAN+rVV10": 2.22, "HSE06-D3(BJ)": 2.52}, "band_edges_from_the_vacuum_eV": {"r²SCAN+rVV10": {"highest_filled": -7.24, "lowest_empty": -5.01}, "HSE06-D3(BJ)": {"highest_filled": -7.72, "lowest_empty": -5.2}}, "dipole_e_Å": -3.18, "other_bonds_since_the_reactants": "Al127–O160 formed, and Al113–F143, Al123–F141, Al123–F147, Al123–F149 and Al127–F151 parted"}, {"state": "the leaving gas", "is": "a molecule of SnC₅H₇O₂F", "lengths_Å": {"Sn153–F150": 1.96}, "bonded_neighbours_Å": {"F150": "Sn153 1.96", "Sn153": "F150 1.96, O168 2.13, O174 2.13"}, "bader_charges_e": {"F150": -0.76, "Sn153": 1.44}, "homo_lumo_gap_eV": {"r²SCAN+rVV10": 3.84, "HSE06-D3(BJ)": 4.66}}]}, "structures": {"about": "Positions in Å of the reacting groups and the atoms that hold them, with the vacuum along +z. The minima and saddles are r²SCAN+rVV10's. The slab is periodic in its plane, so two bonded atoms may be printed a cell apart.", "the path's start": "N97 1.56 4.49 14.42; N102 6.22 7.18 14.44; N106 -0.01 1.80 14.45; N107 3.14 7.16 14.49; N109 4.65 4.48 14.44; N110 -1.55 4.47 14.46; Al113 3.09 3.58 14.97; Al118 7.76 6.27 14.91; Al123 4.70 6.26 15.08; Al126 0.01 3.59 15.07; Al127 3.10 8.98 14.76; F146 1.65 1.04 16.73; F150 0.23 3.64 16.72; Sn153 3.03 3.58 17.74; O154 4.91 6.11 16.83; C155 5.80 6.11 17.76; C156 7.26 6.26 17.39; C157 5.48 5.99 19.10; C158 4.21 5.71 19.64; C159 3.96 5.95 21.09; O160 3.22 5.22 19.00; H161 7.92 6.31 18.26; H162 7.44 7.23 16.89; H163 7.59 5.34 16.89; H164 6.27 6.16 19.81; H165 3.81 4.99 21.58; H166 3.03 6.50 21.19; H167 4.77 6.49 21.57; O168 1.64 2.79 19.00; C169 1.76 1.57 19.42; C170 0.46 0.90 19.70; C171 2.97 0.90 19.60; C172 4.23 1.47 19.40; C173 5.47 0.72 19.70; O174 4.42 2.68 18.97; H175 -0.23 1.60 20.17; H176 0.58 0.00 20.31; H177 0.02 0.63 18.74; H178 2.93 -0.13 19.92; H179 5.28 -0.20 20.25; H180 6.18 1.36 20.23; H181 5.94 0.47 18.74", "saddle 1": "N97 1.55 4.48 14.41; N102 6.22 7.19 14.43; N106 0.00 1.78 14.43; N107 3.13 7.16 14.50; N109 4.64 4.49 14.47; N110 -1.55 4.47 14.46; Al113 3.09 3.59 14.94; Al118 7.76 6.27 14.97; Al123 4.71 6.28 15.13; Al126 0.00 3.58 15.03; Al127 3.10 8.97 14.80; F146 1.65 1.07 16.73; F150 0.24 3.50 16.69; Sn153 2.48 2.88 17.69; O154 4.99 6.28 16.83; C155 5.91 6.42 17.76; C156 7.35 6.27 17.34; C157 5.63 6.69 19.06; C158 4.30 7.01 19.58; C159 4.24 7.27 21.08; O160 3.29 7.08 18.90; H161 8.06 6.20 18.18; H162 7.69 7.21 16.85; H163 7.51 5.31 16.83; H164 6.46 6.74 19.74; H165 4.58 6.39 21.63; H166 3.23 7.52 21.37; H167 4.92 8.09 21.34; O168 0.97 2.63 19.04; C169 0.75 1.48 19.60; C170 -0.66 1.26 20.01; C171 1.72 0.50 19.81; C172 3.08 0.69 19.54; C173 4.08 -0.38 19.81; O174 3.56 1.78 19.04; H175 -1.06 2.16 20.48; H176 -0.77 0.40 20.67; H177 -1.25 1.10 19.10; H178 1.41 -0.44 20.23; H179 3.69 -1.16 20.45; H180 4.99 0.06 20.22; H181 4.35 -0.82 18.84", "saddle 2": "N97 1.55 4.48 14.41; N102 6.23 7.19 14.48; N106 -0.01 1.78 14.44; N107 3.12 7.17 14.43; N109 4.65 4.51 14.47; N110 -1.53 4.45 14.47; Al113 3.10 3.60 14.88; Al118 7.83 6.36 14.91; Al123 4.66 6.32 15.08; Al126 0.01 3.56 15.06; Al127 3.10 8.96 15.04; F146 1.72 0.96 16.69; F150 0.32 3.46 16.72; Sn153 2.60 2.77 17.62; O154 4.77 6.39 16.82; C155 4.75 6.66 18.08; C156 5.61 5.78 18.93; C157 4.02 7.69 18.66; C158 3.29 8.69 18.02; C159 2.59 9.74 18.81; O160 3.19 8.77 16.76; H161 5.41 4.73 18.71; H162 5.48 5.99 19.99; H163 6.66 5.95 18.65; H164 4.07 7.75 19.74; H165 2.71 9.60 19.88; H166 1.54 9.73 18.52; H167 2.97 10.72 18.50; O168 1.16 2.20 18.97; C169 1.22 1.01 19.48; C170 -0.09 0.36 19.71; C171 2.42 0.34 19.76; C172 3.68 0.91 19.60; C173 4.92 0.17 19.95; O174 3.87 2.10 19.11; H175 -0.83 1.10 20.04; H176 -0.03 -0.47 20.41; H177 -0.43 0.00 18.73; H178 2.36 -0.66 20.15; H179 4.73 -0.72 20.54; H180 5.62 0.84 20.46; H181 5.40 -0.12 19.00", "the path's end": "N97 1.55 4.48 14.41; N102 6.22 7.20 14.46; N106 0.00 1.77 14.44; N107 3.11 7.17 14.43; N109 4.65 4.51 14.47; N110 -1.52 4.45 14.47; Al113 3.10 3.59 14.88; Al118 7.83 6.42 15.00; Al123 4.66 6.32 15.07; Al126 0.02 3.56 15.05; Al127 3.09 8.96 15.03; F146 1.72 0.97 16.71; F150 0.32 3.47 16.72; Sn153 2.60 2.80 17.61; O154 4.80 6.39 16.81; C155 4.77 6.65 18.07; C156 5.62 5.77 18.91; C157 4.03 7.67 18.65; C158 3.30 8.68 18.02; C159 2.60 9.72 18.81; O160 3.20 8.76 16.75; H161 5.50 5.98 19.97; H162 6.67 5.92 18.63; H163 5.41 4.72 18.70; H164 4.08 7.73 19.73; H165 2.70 9.57 19.88; H166 1.55 9.73 18.51; H167 2.99 10.70 18.51; O168 1.16 2.26 18.98; C169 1.22 1.09 19.52; C170 -0.11 0.46 19.77; C171 2.41 0.41 19.81; C172 3.68 0.96 19.62; C173 4.91 0.22 19.98; O174 3.88 2.13 19.11; H175 -0.82 1.22 20.10; H176 -0.05 -0.37 20.47; H177 -0.47 0.10 18.80; H178 2.34 -0.58 20.23; H179 4.71 -0.67 20.58; H180 5.61 0.88 20.49; H181 5.39 -0.08 19.04"}, "notes_on_the_results": {"doubts": ["The slab is undoped, so the field of the crystal's spontaneous polarisation isn't screened by carriers. Its lowest empty level lies at its back, which narrows its gap and can take an adsorbate's electron.", "At the path's start Sn153–O154 parted already. No saddle was located for that, and one may lie higher.", "Another proposed path, which might be lower, came to nothing in DFT. The path has a hump, at which no saddle was found.", "In intermediate 2 the ligand has already passed, and Sn153 has bonded to F146 in place of F150. The path then goes on to the named atom, and any saddle on that stretch may not be needed.", "At the path's start Al123 has already lost F149, F147 and F141. That opening's saddle wasn't sought, and may be the higher one.", "This path leaves the surface 0.42 eV above its lowest form, so its reaction energy, and any rise to its products, overstate what the exchange has to cost."]}, "run_times": ["search for a molecule's low forms with the learned potential OrbMol-v2, 2 runs (16 to 29 atoms): 108 to 932 s each on 8 vCPUs (AMD EPYC).", "search for the step's paths with the learned potential PET-MAD and D3(BJ), 2 runs (181 atoms): 10,828 to 15,476 s each on 16 vCPUs (AMD EPYC, Intel Xeon).", "r²SCAN+rVV10 relaxation, with the learned potential PET-MAD choosing the steps, 16 runs (152 to 181 atoms): 116 to 600 s each on 16 vCPUs (AMD EPYC, AMD EPYC 9755, Intel Xeon, Intel Xeon 6975P-C).", "r²SCAN+rVV10 single point, with a search for lower electronic states, 28 runs (152 to 181 atoms): 191 to 521 s each on 16 vCPUs (AMD EPYC, AMD EPYC 9755, Intel Xeon, Intel Xeon 6975P-C).", "r²SCAN+rVV10 relaxation of a molecule in the DFT code, with the learned potential PET-MAD choosing the steps, 2 runs (29 atoms): 73 to 370 s each on 16 vCPUs (AMD EPYC).", "r²SCAN+rVV10 single point of a molecule in the DFT code, with a search for lower electronic states, 2 runs (29 atoms): 47 s each on 16 vCPUs (AMD EPYC).", "r²SCAN+rVV10 search for saddles and their ends in the DFT code, with the learned potential PET-MAD choosing the steps, 6 runs (181 atoms): 1,942 to 26,865 s each on 16 vCPUs (AMD EPYC 9755, Intel Xeon 6975P-C).", "r²SCAN+rVV10 relaxation of a molecule in the DFT code, with the learned potential PET-MAD choosing the steps, 3 runs (16 atoms): 56 to 83 s each on 8 vCPUs (AMD EPYC, AMD EPYC 9755).", "r²SCAN+rVV10 single point of a molecule in the DFT code, with a search for lower electronic states, 4 runs (16 atoms): 53 to 79 s each on 8 vCPUs (AMD EPYC, AMD EPYC 9755).", "rev-vdW-DF2 single point of a molecule in the DFT code, with a search for lower electronic states, 2 runs (29 atoms): 32 to 41 s each on 16 vCPUs (AMD EPYC).", "RPBE single point of a molecule in the DFT code, with a search for lower electronic states, 2 runs (29 atoms): 17 to 22 s each on 16 vCPUs (AMD EPYC, Intel Xeon).", "HSE06-D3(BJ) single point of a molecule in the DFT code, with a search for lower electronic states, 4 runs (16 to 29 atoms): 10 to 19 s each on one H200.", "rev-vdW-DF2 single point of a molecule in the DFT code, with a search for lower electronic states, 2 runs (16 atoms): 34 to 44 s each on 8 vCPUs (AMD EPYC).", "RPBE single point of a molecule in the DFT code, with a search for lower electronic states, 2 runs (16 atoms): 20 to 27 s each on 8 vCPUs (AMD EPYC).", "rev-vdW-DF2 single point, with a search for lower electronic states, 3 runs (152 to 165 atoms): 132 to 305 s each on 16 vCPUs (Intel Xeon, Intel Xeon 6975P-C).", "RPBE single point, with a search for lower electronic states, 3 runs (152 to 165 atoms): 114 to 251 s each on 16 vCPUs (AMD EPYC, AMD EPYC 9755, Intel Xeon).", "HSE06-D3(BJ) single point, with a search for lower electronic states (152 atoms): 26 s on one H100.", "rev-vdW-DF2 single points on 6 structures in the DFT code, with a search for lower electronic states (181 atoms): 1,570 s on 16 vCPUs (AMD EPYC 9755).", "RPBE single points on 6 structures in the DFT code, with a search for lower electronic states (181 atoms): 1,195 s on 16 vCPUs (AMD EPYC 9755).", "HSE06-D3(BJ) single points on 6 structures in the DFT code, with a search for lower electronic states (181 atoms): 178 s on one H100.", "r²SCAN+rVV10 force constants by finite differences in the DFT code, 15 runs (29 to 181 atoms): 154 to 5,097 s each on 16 vCPUs (AMD EPYC, AMD EPYC 9755, Intel Xeon 6975P-C).", "r²SCAN+rVV10 force constants by finite differences in the DFT code, 2 runs (16 atoms): 93 to 155 s each on 8 vCPUs (AMD EPYC, Intel Xeon).", "rev-vdW-DF2 single points on 5 structures in the DFT code, with a search for lower electronic states (181 atoms): 1,234 s on 16 vCPUs (AMD EPYC 9755).", "RPBE single points on 5 structures in the DFT code, with a search for lower electronic states (181 atoms): 960 s on 16 vCPUs (Intel Xeon 6975P-C).", "HSE06-D3(BJ) single points on 5 structures in the DFT code, with a search for lower electronic states (181 atoms): 131 s on one H100.", "search for bound states with the learned potential PET-MAD and D3(BJ) (181 atoms): 753 s on 16 vCPUs (AMD EPYC 9755).", "HSE06-D3(BJ) single point, with a search for lower electronic states, 2 runs (152 to 165 atoms): 786 to 963 s each on 16 vCPUs (AMD EPYC).", "ωB97M-V single point, with a search for lower electronic states (152 atoms): 5,184 s on 16 vCPUs (Intel Xeon).", "search for low forms with the learned potential PET-MAD and D3(BJ) (165 atoms): 4,110 s on 16 vCPUs (AMD EPYC).", "a run of the DFT code that needed more memory (165 atoms): 2,555 s on 16 vCPUs (Intel Xeon).", "ωB97M-V single point, with a search for lower electronic states (165 atoms): 79 s on one H100.", "r²SCAN+rVV10 relaxation of a molecule in the DFT code, with the learned potential OrbMol-v2 choosing the steps, 2 runs (16 to 29 atoms): 28 to 823 s each on 16 vCPUs (AMD EPYC).", "ωB97M-V single point of a molecule in the DFT code, with a search for lower electronic states, 2 runs (16 to 29 atoms): 23 to 29 s each on one H200."]}